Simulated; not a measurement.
{"formula": "Pd6SnSb", "space_group": "P4/mmm", "property": "Mössbauer parameters", "of": {"nucleus": "119Sn"}, "method": {"name": "r²SCAN", "program": "dft", "known_error": "In our tests its isomer shifts missed 27 measured ones by 0.12 mm/s on average, and its splittings were typically a quarter off, and too large for tin(II)."}, "notes": ["The parameters are for atoms at rest. Velocities are for the γ ray of 23.87 keV. The splitting has the sign of eQVzz, for the excited level's tabulated quadrupole moment Q of −132 mb (Stone, IAEA, INDC(NDS)-0833, 2021).", "The isomer shift is against CaSnO₃ or SnO₂, from the density at the nucleus by a straight line that is fitted to the measured shifts of 27 sites. How well it ranks similar crystals hasn't been tested.", "Spin–orbit coupling is left out, which can move the gradients at and beside Sn and Sb. In our tests it moved some heavy elements' by next to nothing, and Bi's in Bi₂Se₃ by over half."], "structure": {"cell": {"a": 5.677, "c": 4.002}, "sites": [["Pd", "2e", 0, 0.5, 0.5], ["Pd", "4j", 0.2488, 0.2488, 0], ["Sn", "1b", 0, 0, 0.5], ["Sb", "1d", 0.5, 0.5, 0.5]], "relaxed_in": "r²SCAN", "starting_structure": "a calculated one from the Alexandria database"}, "values": {"sites": {"Sn": {"isomer_shift_mm_per_s": 1.69, "quadrupole_splitting_mm_per_s": 0.11, "Vzz_1e21_V_per_m2": -1.29, "asymmetry": 0, "Vzz_axis": "along c"}}}, "ground_state": {"method": "r²SCAN", "program": "dft", "energy_above_hull_meV_per_atom": 31, "magnetic_order": "none"}, "notes_on_the_results": {"notes": ["By Löwdin's projections, Sn's valence shell holds 1.43 s and 2.50 p electrons, of which the p orbital along the axis of Vzz holds 0.84 electrons, and the two across it 0.83 each on average. These counts move charge from anions to cations, so they compare only between sites with like neighbours, and to about 0.03 electron. In our tests an imbalance of under 0.2 electron followed the gradient poorly. In a few test crystals an s electron was worth about +3.6 mm/s of shift, and a p electron −0.4."]}, "run_times": {"this_property": ["r²SCAN single point with electric field gradients (8 atoms, 3,000 k-points): 16 s on 16 vCPUs (AMD EPYC).", "r²SCAN single point with electric field gradients (8 atoms, 1,408 k-points): 30 s on 4 vCPUs (AMD EPYC).", "r²SCAN single point (8 atoms, 648 k-points): 23 s on 4 vCPUs (AMD EPYC).", "Together these used 7.8 vCPU-minutes."]}}